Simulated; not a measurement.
{"material": "amorphous Hf₄₂Ti₃₁Ta₂₇ oxide", "family": "amorphous high-κ oxides", "design": {"base": "Hf", "second": "Ta", "second_percent": 27, "third": "Ti", "third_percent": 31, "fourth": null, "fourth_percent": 0, "nitrogen": 0}, "nominal_atomic_percent": {"Hf": 13.4, "O": 68.1, "Ta": 8.61, "Ti": 9.89}, "method": "The learned potential PET-MAD-S 1.6 cooled 6 melts of about 98 atoms (starting temperature 4400 to 4500 K) at 97 to 290 K/ps, with its pressure corrected to DFT's, to 45% of their starting temperature, and then to 300 K in a few ps. r²SCAN+rVV10 then relaxed each glass's atoms and volume at 0 K. Springs kept the hot anions from pairing. So fast a quench leaves more disorder than a real glass has, and the composition may really crystallise or unmix. VASP then calculated the cells in r²SCAN+rVV10 at one k-point, without spin. A learned potential proposes how the ions follow a strain or a field, and directions in which it slides are pinned. That can leave one cell's modulus a fifth too high. The moduli are Voigt's averages, an upper bound. Neighbours are counted within 1.32 times the cation's usual distance to its three nearest anions, and their means are over the cations. The mean bond length averages each kind of bond's median. The formation energy is from the elements' crystals and molecules, with no correction. The electrons' responses are plain r²SCAN's. The spectrum is of independent electrons on a finer mesh, with the empty bands raised by HSE06's shift. Tauc's line is fitted where α is 30,000 to 200,000 per cm, and no gap is given where it ends well below the cells' lowest transitions. The index is at 633 nm, from ε∞ in a finite field, with that spectrum's dispersion.", "check_against_measurements": {"summary": "Against measurements on dense films and bulk glasses of oxides and oxynitrides, this method's mean error, and its root-mean-square error in a change, were: density 1% low and 5% (45 cases); Young's modulus 18% low and 21% (29 cases); index 1% high and 3% (34 cases); dielectric constant κ 3% low and 37% (76 cases); Tauc gap 13% low and 23% (31 cases, and 1 with no value). Over amorphous materials of all sorts, they were 1% high and 2% for 50 bond lengths, and 1% high and 13% for 53 coordination numbers. No formation energy or thermal conductivity was compared.", "properties": {"density": {"bar": "met", "least_change_taken_as_resolved": "12%"}, "Young's modulus": {"bar": "missed, with an error in a change of 21% (23% among films), against a bar of 11% and 64% for predicting no change", "least_change_taken_as_resolved": "26%"}, "refractive index": {"bar": "missed, with an error in a change of 4.1% among films, against a bar of 3.5% and 19% for predicting no change", "least_change_taken_as_resolved": "7%"}, "dielectric constant κ": {"bar": "missed, with an error in a change of 37% (45% among films), against a bar of 15% and 90% for predicting no change", "least_change_taken_as_resolved": "57%"}, "Tauc gap": {"bar": "missed, with an error in a change of 23%, against a bar of 9% and 39% for predicting no change", "least_change_taken_as_resolved": "26%"}, "mean bond length": {"bar": "missed, with an error in a change of 2.7% among films, against a bar of 2% and 22% for predicting no change", "least_change_taken_as_resolved": "4%"}, "mean coordination number": {"bar": "missed, with an error in a change of 13% (15% among films), against a bar of 10% and 69% for predicting no change", "least_change_taken_as_resolved": "17%"}}}, "density_g_per_cm3": {"mean": 7.488, "standard_error": 0.077, "cells": 6}, "youngs_modulus_gpa": {"mean": 127.198, "standard_error": 4.799, "cells": 5}, "refractive_index": {"mean": 2.197, "standard_error": 0.009, "cells": 4}, "static_dielectric_constant": {"mean": 21.127, "standard_error": 0.641, "cells": 4}, "tauc_gap_ev": {"mean": 4.303, "standard_error": 0.05, "cells": 4}, "mean_coordination": {"mean": 6.08, "standard_error": 0.069, "cells": 6}, "mean_bond_length_angstrom": {"mean": 2.03, "standard_error": 0.004, "cells": 6}, "formation_energy_ev_per_atom": {"mean": -3.393, "standard_error": 0.008, "cells": 6}, "neighbours": {"Hf": {"O": {"number": 6.481, "median_distance_angstrom": 2.11}}, "O": {"Hf": {"number": 1.277, "median_distance_angstrom": 2.11}, "Ta": {"number": 0.763, "median_distance_angstrom": 1.994}, "Ti": {"number": 0.81, "median_distance_angstrom": 1.937}}, "Ta": {"O": {"number": 6.12, "median_distance_angstrom": 1.994}}, "Ti": {"O": {"number": 5.508, "median_distance_angstrom": 1.937}}}, "spectrum": {"note": "Near and below the gap it includes the defect states that so fast a quench leaves.", "photon_energy_ev": [3.3, 3.8, 4.3, 4.8, 5.3, 5.8, 6.3, 6.8, 7.3], "epsilon_2": [0.0, 0.0, 0.017, 0.517, 1.798, 3.249, 4.08, 4.701, 5.154]}, "notes_on_the_results": {"remarks": ["1 of the 6 melts showed Bragg peaks at first, and ended amorphous only when cooled again, faster.", "Cell 2 gave no elastic constants. They came out unstable, which this method's noise can cause.", "HSE06's highest filled and lowest empty levels at Γ, which may be a defect's, lie 4.32, 4.43, 4.25, 4.49 eV apart in the cells. It puts the six levels on each side of the gap 1.21 eV further apart, on average, than r²SCAN does.", "Tauc's line is fitted to the cells' mean r²SCAN spectrum of independent electrons, raised by that much, where α is 30,000 to 200,000 cm⁻¹. α first reaches 10,000 cm⁻¹ at 4.50 eV and 100,000 cm⁻¹ at 5.05 eV.", "The cells' own indices are 2.201, 2.203, 2.171, 2.213, and those cells' mean density is 7.520 g/cm³."]}, "run_times": ["melt and quench on the learned potential PET-MAD-S 1.6 (with VASP's single points, to correct its pressure), 6 runs (97 to 101 atoms): 7,148 to 10,676 s each on 4 vCPUs (AMD EPYC).", "r²SCAN+rVV10 relaxation in VASP, 6 runs (97 to 101 atoms): 486 to 4,263 s each on 16 vCPUs (AMD EPYC, Intel Xeon).", "r²SCAN response to a field in VASP, 4 runs (97 to 101 atoms): 903 to 2,137 s each on 16 vCPUs (AMD EPYC, Intel Xeon).", "r²SCAN+rVV10 force constants in VASP, 4 runs (97 to 101 atoms): 569 to 2,149 s each on 16 vCPUs (AMD EPYC, Intel Xeon).", "r²SCAN+rVV10 elastic constants in VASP, 5 runs (97 to 101 atoms): 926 to 1,771 s each on 16 vCPUs (AMD EPYC, Intel Xeon).", "HSE06 levels in VASP, 4 runs (97 to 101 atoms): 177 to 321 s each on 16 vCPUs (AMD EPYC).", "r²SCAN optical spectrum in VASP, 4 runs (97 to 101 atoms): 550 to 977 s each on 16 vCPUs (AMD EPYC, Intel Xeon).", "r²SCAN+rVV10 elastic constants in VASP, with no result: 1,001 s on 16 vCPUs (Intel Xeon)."]}